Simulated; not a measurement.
{"material": "amorphous SiO₂/largely crystalline HfO₂ with an oxide layer of 75% Ta and 25% In", "family": "dipole layers between amorphous silica and largely crystalline hafnia", "design": {"dopant": "In", "codopant": "Ta", "share": 75}, "added_cations_1e14_per_cm2": {"In": 1.81, "Ta": 5.44}, "method": "Learned potentials made this structure. NEP89 quenched the two films, and PET-MAD relaxed them, and then, with every mass set to 25 u, melted the middle of the stack at 5000 K, held it at 3200 K for 4.5 ps, cooled it to 1400 K in 9 ps and then to 100 K, and relaxed it. r²SCAN at 500 eV (PAW, Γ point, dipole correction) then relaxed it for up to 12 steps, towards 0.12 eV/Å. Atoms tagged 0 stayed where the potentials put them, and those tagged 2 moved as one body. The undoped stacks' and crystalline oxides' values were calculated beforehand in the DFT code, with the same PAW files. A threshold shift is the vacuum step of a blank, which is the same stack with a layer of HfO₂, less this stack's.", "check_against_measurements": "This method missed its check: for six elements, differences between mean shifts were 0.32 V off, where 0.25 was allowed and predicting no change gives 0.44. That supports a large change's direction, and not its size. The other quantities are unchecked. No measured shift was compared for In.", "limits": "There is no silicon channel, gate metal or fixed charge, and the layer was put at the interface by hand. The potentials have no explicit long-range electrostatics. PET-MAD's energies favour large dipoles more than r²SCAN's do, so it probably exaggerates differences between layers. The slab's free faces can set its gap. The melt's height is fixed by an assumed volume for each oxide, which the added thickness mostly repeats.", "note": "This is one small glass. Its step scatters from glass to glass by 0.6 to 1.2 V, depending on the layer, so only the mean of many is a prediction. A state's shares are as the DFT code divides it among the atoms, and another division would give other shares.", "zero_of_the_shifts": "The blank only adds HfO₂ to HfO₂, which should shift nothing, yet its vacuum step lies 0.26 ± 0.05 V from that of the stack with no layer, for an unknown cause. So the zero of these shifts is unsure by about that much, and those from the blank were mostly more negative than the measured ones. This layer's mean shift is negative from the blank and positive from the stack with no layer, so the calculation doesn't show which way it moves a threshold.", "threshold_shift_of_all_cells_V": {"mean": -0.148, "standard_error": 0.063, "cells": 125, "mean_from_the_stack_with_no_layer": 0.108}, "r2SCAN": {"vacuum_step_hafnia_less_silica_eV": -1.484, "slab_gap_eV": 4.194, "highest_filled_state_shares": {"Si": 0.01, "O": 0.95, "Hf": 0.01, "Ta": 0.01, "In": 0.01}, "lowest_empty_state_shares": {"Si": 0.03, "O": 0.48, "Hf": 0.06, "Ta": 0.23, "In": 0.2}, "threshold_shift_V": 0.111, "largest_force_left_eV_per_angstrom": 0.073, "dopants": {"In": {"effective_coordination_number": 4.52, "oxygen_bond_angstrom": 2.101, "share_of_its_oxygens_on_Si": 0.75, "share_of_its_oxygens_on_Hf": 0.25}, "Ta": {"effective_coordination_number": 4.8, "oxygen_bond_angstrom": 1.927, "share_of_its_oxygens_on_Si": 0.27, "share_of_its_oxygens_on_Hf": 0.58}}, "Si_O_Si_bridges": 42, "oxygens_on_one_Si": 12, "O_O_bonds": 0}, "structure_from_the_learned_potentials": {"cell_angstrom": [10.5, 10.5, 30.0], "elements": "Si Si Si O Si O Si O O O O Si Si Si Si O O Si O Si Si O O Si O Si O O Si O O Si O Si O Si Si O Si Si Si O O O O O O O O Si O O O O Si O O O O O O O O O O O O O O O O O O Hf Hf O O O O O O O O O Hf O O O O O O O O Hf O O O Hf O Hf O O Hf O Hf Hf Hf O O O Hf O O Hf Hf O O Hf O O Hf Hf O O O Hf Hf O O Hf Hf O Hf O O O O Hf Hf O O Hf O O O O O Ta O O O O O Ta Ta O O In O O In Ta O Ta O O Ta O O O", "tags": "10111100011101110101110110100110100001000111000001010100100100000101011121111211211122212221211122121122112222222211222211212111121121211212122111111111111111111111111111", "positions_angstrom": [[2.501, 7.126, 11.731], [4.583, 10.281, 6.399], [6.272, 7.85, 11.294], [0.778, 2.146, 10.918], [9.226, 7.991, 12.228], [8.233, 3.638, 10.338], [7.96, 3.932, 8.785], [3.571, 0.845, 5.641], [2.392, 4.998, 7.903], [3.166, 3.029, 11.276], [6.051, 6.985, 9.927], [5.886, 5.146, 12.528], [2.43, 1.911, 6.158], [2.27, 1.675, 11.287], [4.711, 3.054, 10.75], [2.98, 0.738, 10.134], [4.439, 0.126, 8.002], [0.092, 5.477, 13.029], [9.932, 1.533, 7.657], [8.665, 4.802, 11.376], [9.884, 1.374, 11.322], [5.228, 9.041, 11.172], [4.771, 2.489, 9.18], [3.878, 7.942, 14.195], [5.232, 4.541, 11.145], [3.667, 1.329, 8.803], [2.876, 6.648, 10.201], [2.744, 3.464, 5.73], [8.448, 7.494, 6.956], [9.243, 6.442, 12.824], [2.591, 0.735, 12.611], [3.612, 7.319, 6.686], [0.247, 4.872, 14.513], [7.721, 10.218, 6.217], [0.664, 5.128, 6.037], [2.115, 6.365, 8.734], [6.062, 6.389, 8.424], [9.052, 2.025, 12.493], [2.249, 4.91, 6.278], [8.604, 1.15, 8.511], [9.87, 1.815, 6.053], [1.405, 6.154, 12.441], [10.078, 8.061, 10.832], [8.666, 6.047, 10.288], [9.361, 3.34, 5.716], [0.924, 1.578, 5.589], [7.606, 2.42, 8.326], [9.434, 7.773, 8.234], [8.337, 8.736, 5.915], [9.801, 7.038, 9.62], [4.711, 6.505, 7.564], [5.569, 1.982, 11.618], [7.852, 10.403, 7.83], [0.065, 0.064, 11.947], [9.651, 4.77, 6.46], [9.295, 4.494, 8.032], [0.603, 6.194, 9.255], [6.132, 10.405, 5.872], [3.072, 6.178, 5.63], [7.439, 4.518, 12.496], [4.128, 8.732, 6.1], [7.008, 7.414, 7.65], [8.808, 6.131, 6.125], [6.715, 4.896, 8.414], [2.352, 7.602, 7.696], [4.919, 9.178, 14.124], [8.712, 0.802, 5.474], [3.712, 7.068, 12.824], [2.51, 1.845, 7.785], [9.012, 0.906, 10.038], [7.745, 8.451, 11.763], [10.106, 4.372, 11.954], [8.634, 1.701, 24.453], [2.871, 6.308, 16.943], [5.801, 1.627, 19.14], [1.716, 9.913, 18.26], [4.502, 8.488, 20.776], [8.603, 3.452, 22.498], [0.951, 0.06, 15.057], [7.062, 3.022, 15.054], [0.949, 8.687, 24.526], [5.97, 4.68, 16.973], [7.33, 4.978, 20.11], [1.716, 7.089, 18.926], [4.758, 5.189, 22.982], [8.637, 8.693, 24.462], [8.601, 10.44, 22.506], [7.281, 8.719, 20.739], [5.878, 3.443, 22.686], [3.388, 1.694, 24.465], [8.606, 6.951, 22.497], [4.512, 1.645, 20.889], [0.633, 6.946, 22.697], [8.641, 3.278, 20.219], [9.739, 1.656, 20.854], [9.714, 5.231, 20.872], [3.389, 8.684, 24.453], [7.347, 6.942, 24.079], [4.498, 10.441, 18.988], [10.014, 5.197, 22.984], [2.029, 5.003, 20.328], [5.626, 1.948, 16.975], [7.342, 3.447, 24.079], [3.354, 6.923, 22.505], [8.235, 6.873, 20.384], [8.479, 0.031, 20.381], [10.014, 8.692, 22.996], [3.348, 10.446, 22.508], [3.349, 3.434, 22.499], [3.387, 5.18, 24.459], [10.014, 1.695, 22.991], [0.947, 1.695, 24.521], [0.944, 5.195, 24.517], [7.345, 10.444, 24.087], [5.882, 8.833, 19.331], [9.944, 3.78, 18.671], [0.626, 3.445, 22.7], [2.098, 10.441, 24.096], [6.198, 8.69, 24.51], [0.627, 10.442, 22.713], [3.274, 3.378, 20.442], [0.409, 5.407, 19.208], [6.193, 5.194, 24.508], [7.002, 10.414, 18.871], [8.634, 5.201, 24.449], [3.16, 6.901, 20.401], [3.008, 0.12, 20.307], [4.704, 3.435, 19.039], [4.166, 6.624, 18.53], [2.097, 6.937, 24.089], [5.413, 0.41, 15.424], [9.709, 7.11, 18.985], [4.757, 1.694, 22.988], [9.818, 8.727, 20.92], [6.195, 1.7, 24.512], [4.035, 7.031, 15.504], [9.706, 10.041, 18.823], [4.765, 8.688, 22.986], [5.757, 5.241, 18.834], [5.873, 10.444, 22.702], [5.232, 4.569, 13.878], [2.098, 3.441, 24.087], [5.879, 6.939, 22.688], [4.536, 5.343, 20.802], [7.216, 1.75, 20.618], [1.978, 8.652, 11.854], [1.17, 5.123, 17.267], [10.201, 4.313, 16.281], [6.346, 0.583, 13.648], [10.064, 8.667, 13.444], [6.126, 6.715, 12.467], [8.806, 5.288, 16.559], [1.582, 7.833, 16.515], [7.752, 2.102, 16.561], [2.003, 9.633, 16.342], [7.418, 0.363, 16.113], [1.905, 8.888, 20.622], [7.176, 2.324, 13.01], [9.585, 2.496, 16.194], [7.603, 2.659, 18.4], [4.782, 0.076, 12.357], [1.141, 9.746, 13.231], [3.44, 4.473, 16.196], [0.438, 8.715, 19.309], [3.787, 10.064, 16.369], [2.114, 1.841, 20.011], [5.007, 3.673, 15.604], [4.389, 2.03, 14.828], [2.466, 8.771, 14.38], [6.758, 7.096, 18.857]]}, "structure_after_r2SCAN": {"cell_angstrom": [10.5, 10.5, 30.0], "elements": "Si Si Si O Si O Si O O O O Si Si Si Si O O Si O Si Si O O Si O Si O O Si O O Si O Si O Si Si O Si Si Si O O O O O O O O Si O O O O Si O O O O O O O O O O O O O O O O O O Hf Hf O O O O O O O O O Hf O O O O O O O O Hf O O O Hf O Hf O O Hf O Hf Hf Hf O O O Hf O O Hf Hf O O Hf O O Hf Hf O O O Hf Hf O O Hf Hf O Hf O O O O Hf Hf O O Hf O O O O O Ta O O O O O Ta Ta O O In O O In Ta O Ta O O Ta O O O", "tags": "10111100011101110101110110100110100001000111000001010100100100000101011121111211211122212221211122121122112222222211222211212111121121211212122111111111111111111111111111", "positions_angstrom": [[2.502, 7.085, 11.711], [4.583, 10.281, 6.399], [6.264, 7.815, 11.296], [0.794, 2.142, 10.881], [9.212, 7.968, 12.233], [8.231, 3.615, 10.332], [7.96, 3.932, 8.785], [3.571, 0.845, 5.641], [2.392, 4.998, 7.903], [3.178, 3.006, 11.299], [6.059, 6.947, 9.934], [5.915, 5.103, 12.519], [2.43, 1.911, 6.158], [2.272, 1.661, 11.286], [4.713, 3.037, 10.746], [2.994, 0.726, 10.137], [4.439, 0.126, 8.002], [0.088, 5.446, 13.011], [9.932, 1.533, 7.657], [8.664, 4.781, 11.359], [9.926, 1.334, 11.29], [5.198, 8.984, 11.139], [4.771, 2.489, 9.18], [3.865, 7.838, 14.159], [5.253, 4.51, 11.139], [3.667, 1.329, 8.803], [2.889, 6.619, 10.188], [2.744, 3.464, 5.73], [8.448, 7.494, 6.956], [9.249, 6.428, 12.847], [2.586, 0.714, 12.608], [3.612, 7.319, 6.686], [0.29, 4.791, 14.462], [7.721, 10.218, 6.217], [0.664, 5.128, 6.037], [2.115, 6.365, 8.734], [6.062, 6.389, 8.424], [9.107, 1.975, 12.477], [2.249, 4.91, 6.278], [8.604, 1.15, 8.511], [9.87, 1.815, 6.053], [1.374, 6.148, 12.4], [10.07, 8.046, 10.841], [8.666, 6.032, 10.283], [9.361, 3.34, 5.716], [0.924, 1.578, 5.589], [7.606, 2.42, 8.326], [9.434, 7.773, 8.234], [8.337, 8.736, 5.915], [9.798, 7.032, 9.619], [4.711, 6.505, 7.564], [5.562, 1.932, 11.577], [7.852, 10.403, 7.83], [0.134, 0.028, 11.888], [9.651, 4.77, 6.46], [9.295, 4.494, 8.032], [0.606, 6.198, 9.257], [6.132, 10.405, 5.872], [3.072, 6.178, 5.63], [7.461, 4.485, 12.487], [4.128, 8.732, 6.1], [7.008, 7.414, 7.65], [8.808, 6.131, 6.125], [6.715, 4.896, 8.414], [2.352, 7.602, 7.696], [4.9, 9.068, 14.037], [8.712, 0.802, 5.474], [3.701, 6.951, 12.804], [2.51, 1.845, 7.785], [9.024, 0.874, 10.028], [7.732, 8.42, 11.764], [10.105, 4.355, 11.925], [8.828, 1.384, 24.32], [2.954, 6.158, 16.908], [5.993, 1.311, 19.011], [1.959, 9.748, 18.284], [4.706, 8.188, 20.656], [8.797, 3.134, 22.366], [1.044, 0.004, 15.051], [7.092, 2.852, 14.914], [1.143, 8.37, 24.394], [6.144, 4.382, 16.889], [7.529, 4.673, 19.997], [1.938, 6.772, 18.844], [4.952, 4.872, 22.85], [8.831, 8.376, 24.33], [8.795, 10.123, 22.374], [7.49, 8.413, 20.613], [6.072, 3.125, 22.554], [3.582, 1.376, 24.332], [8.8, 6.634, 22.364], [4.71, 1.323, 20.755], [0.827, 6.628, 22.565], [8.823, 2.964, 20.073], [9.933, 1.349, 20.701], [9.915, 4.905, 20.744], [3.583, 8.367, 24.32], [7.541, 6.625, 23.946], [4.714, 10.122, 18.861], [10.208, 4.88, 22.851], [2.256, 4.679, 20.194], [5.755, 1.714, 16.874], [7.536, 3.129, 23.946], [3.548, 6.605, 22.372], [8.45, 6.568, 20.247], [8.685, -0.28, 20.23], [10.208, 8.375, 22.863], [3.542, 10.129, 22.375], [3.543, 3.116, 22.366], [3.581, 4.863, 24.326], [10.208, 1.377, 22.858], [1.141, 1.378, 24.388], [1.138, 4.878, 24.384], [7.539, 10.127, 23.954], [6.095, 8.517, 19.21], [10.119, 3.516, 18.485], [0.82, 3.127, 22.568], [2.292, 10.123, 23.964], [6.392, 8.373, 24.378], [0.821, 10.125, 22.58], [3.478, 3.046, 20.321], [0.621, 5.09, 19.113], [6.387, 4.876, 24.376], [7.211, 10.1, 18.735], [8.828, 4.884, 24.317], [3.383, 6.598, 20.295], [3.193, -0.2, 20.154], [4.926, 3.132, 18.947], [4.375, 6.368, 18.418], [2.291, 6.619, 23.957], [5.522, 0.232, 15.304], [9.93, 6.785, 18.864], [4.951, 1.377, 22.856], [10.026, 8.408, 20.771], [6.389, 1.382, 24.379], [4.062, 6.947, 15.475], [9.903, 9.706, 18.663], [4.959, 8.371, 22.854], [5.938, 4.954, 18.747], [6.067, 10.126, 22.57], [5.256, 4.493, 13.855], [2.292, 3.123, 23.955], [6.073, 6.622, 22.555], [4.754, 5.047, 20.681], [7.412, 1.436, 20.49], [2.02, 8.625, 11.85], [1.256, 4.972, 17.131], [10.257, 4.128, 16.207], [6.383, 0.432, 13.508], [10.047, 8.689, 13.429], [6.129, 6.676, 12.471], [8.825, 5.038, 16.491], [1.606, 7.75, 16.61], [7.854, 1.937, 16.399], [2.091, 9.53, 16.311], [7.548, 0.2, 15.933], [2.094, 8.563, 20.516], [7.2, 2.203, 12.892], [9.677, 2.313, 15.997], [7.792, 2.353, 18.284], [4.731, 0.03, 12.297], [1.158, 9.709, 13.217], [3.563, 4.335, 16.176], [0.66, 8.414, 19.166], [3.867, 9.934, 16.286], [2.304, 1.54, 19.92], [5.088, 3.499, 15.525], [4.462, 1.863, 14.751], [2.433, 8.628, 14.384], [6.981, 6.783, 18.746]]}, "run_times": ["melt and quench of 2 cells with the learned potential PET-MAD, 64 runs (170 atoms): 2,376 to 5,275 s each on 4 vCPUs (AMD EPYC, Intel Xeon).", "r²SCAN relaxation, 128 runs (170 atoms): 103 to 959 s each on 16 vCPUs (AMD EPYC, Intel Xeon).", "HSE06 single point, 4 runs (170 atoms): 453 to 756 s each on 16 vCPUs (AMD EPYC, Intel Xeon)."]}